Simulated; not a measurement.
{"material": "amorphous B₀.₅Ti₀.₅O₁.₀₇N₀.₄₆ on 4H-SiC", "family": "amorphous insulators on GaN and silicon carbide", "design": {"channel": "4H-SiC", "host": "B", "guest": "Ti", "share": 0.5, "nitrogen": 0.3}, "what": "one periodic stack of amorphous B₀.₅Ti₀.₅O₁.₀₇N₀.₄₆ and 4H-SiC(0001), with two interfaces", "formula": "Ti23B23C120H24N25O55Si120", "method": "Quenched from the melt with the learned potential PET-MAD, and partly relaxed in r²SCAN with the channel's inner planes held. The barriers use this stack's line-up, HSE06 edges for the channel, and dielectric-dependent PBE0 edges for the vibrating glass. The channel is two mirrored halves, whose backs are capped with hydrogen and face each other across a gap.", "check_against_measurements": {"summary": "Barriers for holes were compared with 18 photoemission values from three groups, mostly of simple oxides on GaN. A change of insulator within one group's values was 0.63 eV off, against 1.03 eV for predicting no change, but among the metal oxides alone it was hardly better than predicting no change. Barriers for electrons failed the same check (1.6 eV off, no better than no change), and oxynitrides, the interface's own dipole and the other properties are unchecked.", "properties": {"barrier for holes": {"bar": "missed, with an error in a change of 0.63 eV, where 0.5 was allowed and predicting no change gives 1.03", "least_change_taken_as_resolved": "0.65 eV"}}, "failed": {"barrier for electrons": "an error in a change of 1.63 eV, against a bar of 0.50 and 1.60 for predicting no change"}}, "known_limit": "Against 12 measured cases on GaN and SiC, ten of this method's conduction edges were within about 0.8 eV, as often high as low. MgO's was about 3 eV too low, and that of an oxide of Al and Ti 1.5 eV too high. So a change in the barrier for electrons between insulators was no better than predicting none.", "caveats": ["By our own rule, a cell is partly crystallised if its cations' strongest Bragg peak is over half a perfect crystal's. Glassy ones have 0.15 to 0.4 of it, and some lie between.", "The hybrid's gaps of these glasses can miss those of real films by about 2 eV either way. Silica's is 9.9 eV against a measured 8.9 (Afanas'ev and Stesmans, 2000), and MgO's barriers on GaN are 2.3 eV for holes and 0.1 for electrons, against a measured 1.2 and 2.8 (Supardan and colleagues, 2019)."], "quench_ps": 13.8, "partly_crystallised": false, "strongest_bragg_peak_of_the_cations": 0.157, "barriers_ev": {"electrons": -0.441, "holes": 1.372}, "r2scan_gap_at_one_k_point_ev": 1.578, "largest_force_left_ev_angstrom": 0.045, "structure_from_learned_potential": {"lattice_angstrom": [[9.228, 5.328, 0.0], [-9.228, 5.328, 0.0], [0.0, 0.0, 44.594]], "sites_fractional": [["Si", 0.0057, 0.5055, 0.6145], ["Si", 0.1711, 0.8373, 0.6105], ["Si", 0.9952, 0.0023, 0.6161], ["Si", 0.1665, 0.3355, 0.6153], ["Si", 0.328, 0.6672, 0.6141], ["Si", 0.3251, 0.1675, 0.615], ["Si", 0.498, 0.5026, 0.6145], ["Si", 0.6611, 0.8295, 0.6137], ["Si", 0.4942, 0.006, 0.6167], ["Si", 0.6658, 0.3347, 0.6127], ["Si", 0.8313, 0.6631, 0.615], ["Si", 0.8321, 0.1619, 0.6146], ["C", 0.1661, 0.6678, 0.5983], ["C", 0.3344, 0.0075, 0.599], ["C", 0.1611, 0.167, 0.6003], ["C", 0.3327, 0.5031, 0.6003], ["C", 0.4955, 0.8366, 0.6018], ["C", 0.4964, 0.3341, 0.601], ["C", 0.6661, 0.6652, 0.6002], ["C", 0.8292, 0.9964, 0.6], ["C", 0.6654, 0.1656, 0.6016], ["C", 0.8354, 0.5002, 0.6004], ["C", 0.9982, 0.8343, 0.6019], ["C", 0.9977, 0.3335, 0.6017], ["Si", 0.1666, 0.6663, 0.557], ["Si", 0.3343, 0.002, 0.5575], ["Si", 0.1655, 0.1665, 0.5583], ["Si", 0.3333, 0.5005, 0.5582], ["Si", 0.4989, 0.8343, 0.5587], ["Si", 0.4987, 0.3333, 0.5583], ["Si", 0.6665, 0.6662, 0.558], ["Si", 0.833, 0.9994, 0.558], ["Si", 0.6661, 0.1657, 0.5585], ["Si", 0.8341, 0.5002, 0.558], ["Si", 0.9991, 0.8338, 0.5585], ["Si", 0.9996, 0.3332, 0.5587], ["C", 0.1667, 0.5, 0.5441], ["C", 0.3333, 0.8333, 0.5441], ["C", 0.1667, 1.0, 0.5441], ["C", 0.3333, 0.3333, 0.5441], ["C", 0.5, 0.6667, 0.5441], ["C", 0.5, 0.1667, 0.5441], ["C", 0.6667, 0.5, 0.5441], ["C", 0.8333, 0.8333, 0.5441], ["C", 0.6667, 1.0, 0.5441], ["C", 0.8333, 0.3333, 0.5441], ["C", 0.0, 0.6667, 0.5441], ["C", 0.0, 0.1667, 0.5441], ["Si", 0.1667, 0.5, 0.5016], ["Si", 0.3333, 0.8333, 0.5016], ["Si", 0.1667, 1.0, 0.5016], ["Si", 0.3333, 0.3333, 0.5016], ["Si", 0.5, 0.6667, 0.5016], ["Si", 0.5, 0.1667, 0.5016], ["Si", 0.6667, 0.5, 0.5016], ["Si", 0.8333, 0.8333, 0.5016], ["Si", 0.6667, 1.0, 0.5016], ["Si", 0.8333, 0.3333, 0.5016], ["Si", 0.0, 0.6667, 0.5016], ["Si", 0.0, 0.1667, 0.5016], ["C", 0.1667, 0.6667, 0.4875], ["C", 0.3333, 0.0, 0.4875], ["C", 0.1667, 0.1667, 0.4875], ["C", 0.3333, 0.5, 0.4875], ["C", 0.5, 0.8333, 0.4875], ["C", 0.5, 0.3333, 0.4875], ["C", 0.6667, 0.6667, 0.4875], ["C", 0.8333, 0.0, 0.4875], ["C", 0.6667, 0.1667, 0.4875], ["C", 0.8333, 0.5, 0.4875], ["C", 0.0, 0.8333, 0.4875], ["C", 0.0, 0.3333, 0.4875], ["Si", 0.1667, 0.6667, 0.4451], ["Si", 0.3333, 0.0, 0.4451], ["Si", 0.1667, 0.1667, 0.4451], ["Si", 0.3333, 0.5, 0.4451], ["Si", 0.5, 0.8333, 0.4451], ["Si", 0.5, 0.3333, 0.4451], ["Si", 0.6667, 0.6667, 0.4451], ["Si", 0.8333, 0.0, 0.4451], ["Si", 0.6667, 0.1667, 0.4451], ["Si", 0.8333, 0.5, 0.4451], ["Si", 0.0, 0.8333, 0.4451], ["Si", 0.0, 0.3333, 0.4451], ["C", 1.0, 0.5, 0.4311], ["C", 0.1667, 0.8333, 0.4311], ["C", 0.0, 0.0, 0.4311], ["C", 0.1667, 0.3333, 0.4311], ["C", 0.3333, 0.6667, 0.4311], ["C", 0.3333, 0.1667, 0.4311], ["C", 0.5, 0.5, 0.4311], ["C", 0.6667, 0.8333, 0.4311], ["C", 0.5, 1.0, 0.4311], ["C", 0.6667, 0.3333, 0.4311], ["C", 0.8333, 0.6667, 0.4311], ["C", 0.8333, 0.1667, 0.4311], ["Si", 1.0, 0.5, 0.3887], ["Si", 0.1667, 0.8333, 0.3887], ["Si", 0.0, 0.0, 0.3887], ["Si", 0.1667, 0.3333, 0.3887], ["Si", 0.3333, 0.6667, 0.3887], ["Si", 0.3333, 0.1667, 0.3887], ["Si", 0.5, 0.5, 0.3887], ["Si", 0.6667, 0.8333, 0.3887], ["Si", 0.5, 1.0, 0.3887], ["Si", 0.6667, 0.3333, 0.3887], ["Si", 0.8333, 0.6667, 0.3887], ["Si", 0.8333, 0.1667, 0.3887], ["C", 0.1667, 0.6667, 0.3745], ["C", 0.3333, 0.0, 0.3745], ["C", 0.1667, 0.1667, 0.3745], ["C", 0.3333, 0.5, 0.3745], ["C", 0.5, 0.8333, 0.3745], ["C", 0.5, 0.3333, 0.3745], ["C", 0.6667, 0.6667, 0.3745], ["C", 0.8333, 0.0, 0.3745], ["C", 0.6667, 0.1667, 0.3745], ["C", 0.8333, 0.5, 0.3745], ["C", 0.0, 0.8333, 0.3745], ["C", 0.0, 0.3333, 0.3745], ["H", 0.1667, 0.6667, 0.3505], ["H", 0.3333, 0.0, 0.3505], ["H", 0.1667, 0.1667, 0.3505], ["H", 0.3333, 0.5, 0.3505], ["H", 0.5, 0.8333, 0.3505], ["H", 0.5, 0.3333, 0.3505], ["H", 0.6667, 0.6667, 0.3505], ["H", 0.8333, 0.0, 0.3505], ["H", 0.6667, 0.1667, 0.3505], ["H", 0.8333, 0.5, 0.3505], ["H", 0.0, 0.8333, 0.3505], ["H", 0.0, 0.3333, 0.3505], ["Si", 0.0034, 0.4962, 0.9995], ["Si", 0.1677, 0.8381, 0.0016], ["Si", 0.0014, 0.0064, 0.0013], ["Si", 0.1661, 0.338, 0.0022], ["Si", 0.3352, 0.6686, 1.0], ["Si", 0.3296, 0.173, 0.9989], ["Si", 0.5034, 0.5036, 0.9983], ["Si", 0.6689, 0.8324, 0.9992], ["Si", 0.4946, 0.0026, 0.9998], ["Si", 0.6678, 0.3368, 0.0002], ["Si", 0.8434, 0.6716, 0.9974], ["Si", 0.8279, 0.164, 1.0], ["C", 0.1673, 0.6675, 0.0136], ["C", 0.3324, 0.006, 0.0143], ["C", 0.1672, 0.1711, 0.0156], ["C", 0.3353, 0.5033, 0.0141], ["C", 0.5024, 0.8367, 0.0135], ["C", 0.4999, 0.3344, 0.0133], ["C", 0.6736, 0.6692, 0.0128], ["C", 0.8318, 0.0002, 0.0138], ["C", 0.664, 0.1676, 0.0137], ["C", 0.8378, 0.5033, 0.0132], ["C", 0.0001, 0.8375, 0.0141], ["C", 0.9963, 0.3307, 0.0152], ["Si", 0.1667, 0.6663, 0.0563], ["Si", 0.3335, 0.0018, 0.0565], ["Si", 0.1672, 0.1674, 0.0571], ["Si", 0.3341, 0.5008, 0.0563], ["Si", 0.5006, 0.8339, 0.0561], ["Si", 0.4996, 0.3333, 0.0559], ["Si", 0.6685, 0.6672, 0.0556], ["Si", 0.8329, 0.9998, 0.0564], ["Si", 0.666, 0.1669, 0.0563], ["Si", 0.8342, 0.5011, 0.0559], ["Si", 0.9992, 0.8337, 0.0565], ["Si", 0.9989, 0.3327, 0.0569], ["C", 0.1667, 0.5, 0.0705], ["C", 0.3333, 0.8333, 0.0705], ["C", 0.1667, 1.0, 0.0705], ["C", 0.3333, 0.3333, 0.0705], ["C", 0.5, 0.6667, 0.0705], ["C", 0.5, 0.1667, 0.0705], ["C", 0.6667, 0.5, 0.0705], ["C", 0.8333, 0.8333, 0.0705], ["C", 0.6667, 1.0, 0.0705], ["C", 0.8333, 0.3333, 0.0705], ["C", 0.0, 0.6667, 0.0705], ["C", 0.0, 0.1667, 0.0705], ["Si", 0.1667, 0.5, 0.1129], ["Si", 0.3333, 0.8333, 0.1129], ["Si", 0.1667, 1.0, 0.1129], ["Si", 0.3333, 0.3333, 0.1129], ["Si", 0.5, 0.6667, 0.1129], ["Si", 0.5, 0.1667, 0.1129], ["Si", 0.6667, 0.5, 0.1129], ["Si", 0.8333, 0.8333, 0.1129], ["Si", 0.6667, 1.0, 0.1129], ["Si", 0.8333, 0.3333, 0.1129], ["Si", 0.0, 0.6667, 0.1129], ["Si", 0.0, 0.1667, 0.1129], ["C", 0.1667, 0.6667, 0.1271], ["C", 0.3333, 0.0, 0.1271], ["C", 0.1667, 0.1667, 0.1271], ["C", 0.3333, 0.5, 0.1271], ["C", 0.5, 0.8333, 0.1271], ["C", 0.5, 0.3333, 0.1271], ["C", 0.6667, 0.6667, 0.1271], ["C", 0.8333, 0.0, 0.1271], ["C", 0.6667, 0.1667, 0.1271], ["C", 0.8333, 0.5, 0.1271], ["C", 0.0, 0.8333, 0.1271], ["C", 0.0, 0.3333, 0.1271], ["Si", 0.1667, 0.6667, 0.1694], ["Si", 0.3333, 0.0, 0.1694], ["Si", 0.1667, 0.1667, 0.1694], ["Si", 0.3333, 0.5, 0.1694], ["Si", 0.5, 0.8333, 0.1694], ["Si", 0.5, 0.3333, 0.1694], ["Si", 0.6667, 0.6667, 0.1694], ["Si", 0.8333, 0.0, 0.1694], ["Si", 0.6667, 0.1667, 0.1694], ["Si", 0.8333, 0.5, 0.1694], ["Si", 0.0, 0.8333, 0.1694], ["Si", 0.0, 0.3333, 0.1694], ["C", 1.0, 0.5, 0.1834], ["C", 0.1667, 0.8333, 0.1834], ["C", 0.0, 0.0, 0.1834], ["C", 0.1667, 0.3333, 0.1834], ["C", 0.3333, 0.6667, 0.1834], ["C", 0.3333, 0.1667, 0.1834], ["C", 0.5, 0.5, 0.1834], ["C", 0.6667, 0.8333, 0.1834], ["C", 0.5, 1.0, 0.1834], ["C", 0.6667, 0.3333, 0.1834], ["C", 0.8333, 0.6667, 0.1834], ["C", 0.8333, 0.1667, 0.1834], ["Si", 1.0, 0.5, 0.2258], ["Si", 0.1667, 0.8333, 0.2258], ["Si", 0.0, 0.0, 0.2258], ["Si", 0.1667, 0.3333, 0.2258], ["Si", 0.3333, 0.6667, 0.2258], ["Si", 0.3333, 0.1667, 0.2258], ["Si", 0.5, 0.5, 0.2258], ["Si", 0.6667, 0.8333, 0.2258], ["Si", 0.5, 1.0, 0.2258], ["Si", 0.6667, 0.3333, 0.2258], ["Si", 0.8333, 0.6667, 0.2258], ["Si", 0.8333, 0.1667, 0.2258], ["C", 0.1667, 0.6667, 0.24], ["C", 0.3333, 0.0, 0.24], ["C", 0.1667, 0.1667, 0.24], ["C", 0.3333, 0.5, 0.24], ["C", 0.5, 0.8333, 0.24], ["C", 0.5, 0.3333, 0.24], ["C", 0.6667, 0.6667, 0.24], ["C", 0.8333, 0.0, 0.24], ["C", 0.6667, 0.1667, 0.24], ["C", 0.8333, 0.5, 0.24], ["C", 0.0, 0.8333, 0.24], ["C", 0.0, 0.3333, 0.24], ["H", 0.1667, 0.6667, 0.264], ["H", 0.3333, 0.0, 0.264], ["H", 0.1667, 0.1667, 0.264], ["H", 0.3333, 0.5, 0.264], ["H", 0.5, 0.8333, 0.264], ["H", 0.5, 0.3333, 0.264], ["H", 0.6667, 0.6667, 0.264], ["H", 0.8333, 0.0, 0.264], ["H", 0.6667, 0.1667, 0.264], ["H", 0.8333, 0.5, 0.264], ["H", 0.0, 0.8333, 0.264], ["H", 0.0, 0.3333, 0.264], ["O", 0.2435, 0.6729, 0.8437], ["Ti", 0.1343, 0.8653, 0.7695], ["O", 0.4177, 0.2905, 0.7472], ["N", 0.9849, 0.6808, 0.8529], ["N", 0.287, 0.181, 0.9608], ["B", 0.8252, 0.1915, 0.9345], ["N", 0.5141, 0.5121, 0.9621], ["B", 0.4955, 0.4735, 0.9335], ["N", 0.4289, 0.7939, 0.794], ["O", 0.5025, 0.9011, 0.8615], ["B", 0.4685, 0.2645, 0.7215], ["O", 0.2741, 0.0691, 0.7757], ["O", 0.9643, 0.2759, 0.9246], ["N", 0.6662, 0.0937, 0.7171], ["B", 0.3109, 0.5421, 0.7277], ["B", 0.3258, 0.6641, 0.7768], ["Ti", 0.4643, 0.4883, 0.8736], ["N", 0.1614, 0.8458, 0.9639], ["O", 0.7552, 0.8332, 0.831], ["B", 0.5638, 0.8734, 0.784], ["O", 0.3802, 0.3529, 0.9182], ["N", 0.6987, 0.9575, 0.7744], ["Ti", 0.081, 0.3918, 0.7653], ["Ti", 0.9464, 0.5095, 0.8725], ["O", 0.6815, 0.3481, 0.9633], ["N", 0.1903, 0.3501, 0.6529], ["B", 0.6508, 0.7119, 0.8435], ["Ti", 0.3596, 0.884, 0.8335], ["B", 0.1442, 0.178, 0.9605], ["O", 0.6447, 0.8069, 0.6498], ["Ti", 0.1524, 0.0446, 0.6796], ["O", 0.8015, 0.1429, 0.9635], ["Ti", 0.4989, 0.8423, 0.947], ["O", 0.8023, 0.374, 0.6941], ["B", 0.2001, 0.799, 0.7084], ["O", 0.3059, 0.6636, 0.6514], ["O", 0.1217, 0.5478, 0.8881], ["N", 0.2962, 0.1608, 0.6536], ["O", 0.809, 0.9961, 0.6941], ["O", 0.667, 0.3369, 0.6494], ["O", 0.5938, 0.2163, 0.878], ["N", 0.6256, 0.4206, 0.7905], ["O", 0.6837, 0.6503, 0.699], ["O", 0.8268, 0.1324, 0.6514], ["O", 0.0717, 0.0136, 0.8538], ["O", 0.2023, 0.8328, 0.8058], ["Ti", 0.4762, 0.1975, 0.7874], ["Ti", 0.1999, 0.1673, 0.7506], ["B", 0.9225, 0.2886, 0.824], ["O", 0.3827, 0.6374, 0.7508], ["Ti", 0.5549, 0.6879, 0.6821], ["N", 0.5697, 0.566, 0.8314], ["Ti", 0.7103, 0.7668, 0.9109], ["N", 0.469, 0.0242, 0.6559], ["B", 0.5611, 0.1061, 0.735], ["O", 0.4627, 0.1261, 0.7183], ["O", 0.3484, 0.6784, 0.9632], ["O", 0.1856, 0.2936, 0.7738], ["O", 0.6075, 0.8786, 0.9086], ["O", 0.1659, 0.4491, 0.7286], ["O", 0.3856, 0.5326, 0.7032], ["N", 0.3346, 0.1091, 0.9101], ["B", 0.7013, 0.2663, 0.8989], ["Ti", 0.7843, 0.5845, 0.7662], ["O", 0.5609, 0.837, 0.7046], ["N", 0.5366, 0.3432, 0.6956], ["Ti", 0.8737, 0.9424, 0.7634], ["O", 0.9149, 0.1777, 0.8409], ["N", 0.978, 0.0086, 0.655], ["O", 0.9061, 0.2653, 0.7928], ["O", 0.7111, 0.1637, 0.9162], ["B", 0.0345, 0.7734, 0.9461], ["O", 0.5934, 0.5518, 0.9099], ["Ti", 0.405, 0.1435, 0.8679], ["O", 0.934, 0.1264, 0.7461], ["Ti", 0.0661, 0.6223, 0.8167], ["O", 0.0209, 0.0431, 0.9644], ["N", 0.1384, 0.3132, 0.9633], ["O", 0.9612, 0.6701, 0.784], ["Ti", 0.9246, 0.01, 0.8354], ["N", 0.8, 0.4207, 0.9032], ["O", 0.893, 0.3709, 0.7445], ["B", 0.6761, 0.9729, 0.7043], ["O", 0.6031, 0.7047, 0.872], ["N", 0.8755, 0.8444, 0.8942], ["O", 0.1904, 0.7935, 0.7397], ["O", 0.2061, 0.1966, 0.7078], ["O", 0.9792, 0.0019, 0.7968], ["N", 0.176, 0.5655, 0.7858], ["Ti", 0.8406, 0.4835, 0.9435], ["N", 0.2423, 0.9336, 0.6935], ["B", 0.8727, 0.0456, 0.6665], ["Ti", 0.3234, 0.3523, 0.6754], ["Ti", 0.7219, 0.5136, 0.6831], ["O", 0.0471, 0.952, 0.7449], ["O", 0.1736, 0.6736, 0.6939], ["O", 0.0424, 0.5381, 0.6509], ["Ti", 0.6018, 0.2025, 0.6812], ["O", 0.6644, 0.8349, 0.9618], ["O", 0.761, 0.7332, 0.762], ["O", 0.2683, 0.9358, 0.8628], ["B", 0.5006, 0.8799, 0.891], ["N", 0.8863, 0.6779, 0.9576], ["O", 0.2029, 0.8463, 0.6462], ["O", 0.4973, 0.5075, 0.6519], ["O", 0.0813, 0.799, 0.916], ["N", 0.5847, 0.1412, 0.7659], ["N", 0.9505, 0.4283, 0.8345], ["B", 0.3159, 0.9449, 0.6649], ["O", 0.8206, 0.635, 0.6514], ["O", 0.3959, 0.3032, 0.8583], ["N", 0.9999, 0.4607, 0.961], ["O", 0.3827, 0.8472, 0.9103], ["O", 0.4529, 0.0983, 0.8231], ["N", 0.4674, 0.9886, 0.9612], ["B", 0.5946, 0.4924, 0.8108], ["Ti", 0.0423, 0.8477, 0.8762], ["B", 0.1728, 0.6283, 0.6648], ["O", 0.8237, 0.5421, 0.7272], ["B", 0.3394, 0.2159, 0.9296], ["O", 0.3211, 0.5294, 0.8721], ["Ti", 0.7855, 0.1551, 0.759], ["B", 0.0431, 0.3574, 0.9495], ["Ti", 0.3038, 0.9455, 0.9332], ["B", 0.8482, 0.4253, 0.7223], ["B", 0.23, 0.5846, 0.8682]]}, "structure_after_r2scan": {"lattice_angstrom": [[9.228, 5.328, 0.0], [-9.228, 5.328, 0.0], [0.0, 0.0, 44.594]], "sites_fractional": [["Si", 0.0058, 0.5041, 0.6145], ["Si", 0.1714, 0.8365, 0.6109], ["Si", 0.9969, 0.001, 0.6154], ["Si", 0.1677, 0.3337, 0.6154], ["Si", 0.3285, 0.6657, 0.6141], ["Si", 0.3266, 0.1657, 0.6147], ["Si", 0.4987, 0.5009, 0.6145], ["Si", 0.6624, 0.8271, 0.6142], ["Si", 0.4959, 0.0033, 0.6165], ["Si", 0.6682, 0.3333, 0.6133], ["Si", 0.8321, 0.6609, 0.6152], ["Si", 0.8328, 0.1602, 0.6148], ["C", 0.1667, 0.6675, 0.5985], ["C", 0.3353, 0.0052, 0.5991], ["C", 0.163, 0.1663, 0.6], ["C", 0.3333, 0.5018, 0.6004], ["C", 0.4971, 0.8346, 0.602], ["C", 0.4985, 0.3329, 0.6014], ["C", 0.6669, 0.6637, 0.6004], ["C", 0.8294, 0.9949, 0.6], ["C", 0.6666, 0.1645, 0.6016], ["C", 0.836, 0.4986, 0.6003], ["C", 0.9988, 0.8325, 0.6018], ["C", 0.9986, 0.3322, 0.602], ["Si", 0.1666, 0.6663, 0.5572], ["Si", 0.3344, 0.0017, 0.5576], ["Si", 0.1658, 0.1665, 0.5582], ["Si", 0.3333, 0.5003, 0.5582], ["Si", 0.4992, 0.8339, 0.5587], ["Si", 0.4992, 0.3331, 0.5584], ["Si", 0.6667, 0.6659, 0.5582], ["Si", 0.8328, 0.9989, 0.5581], ["Si", 0.6663, 0.1655, 0.5585], ["Si", 0.8342, 0.4998, 0.558], ["Si", 0.9991, 0.8332, 0.5585], ["Si", 0.9997, 0.3329, 0.5587], ["C", 0.1667, 0.5, 0.5441], ["C", 0.3333, 0.8333, 0.5441], ["C", 0.1667, 1.0, 0.5441], ["C", 0.3333, 0.3333, 0.5441], ["C", 0.5, 0.6667, 0.5441], ["C", 0.5, 0.1667, 0.5441], ["C", 0.6667, 0.5, 0.5441], ["C", 0.8333, 0.8333, 0.5441], ["C", 0.6667, 1.0, 0.5441], ["C", 0.8333, 0.3333, 0.5441], ["C", 0.0, 0.6667, 0.5441], ["C", 0.0, 0.1667, 0.5441], ["Si", 0.1667, 0.5, 0.5016], ["Si", 0.3333, 0.8333, 0.5016], ["Si", 0.1667, 1.0, 0.5016], ["Si", 0.3333, 0.3333, 0.5016], ["Si", 0.5, 0.6667, 0.5016], ["Si", 0.5, 0.1667, 0.5016], ["Si", 0.6667, 0.5, 0.5016], ["Si", 0.8333, 0.8333, 0.5016], ["Si", 0.6667, 1.0, 0.5016], ["Si", 0.8333, 0.3333, 0.5016], ["Si", 0.0, 0.6667, 0.5016], ["Si", 0.0, 0.1667, 0.5016], ["C", 0.1667, 0.6667, 0.4875], ["C", 0.3333, 0.0, 0.4875], ["C", 0.1667, 0.1667, 0.4875], ["C", 0.3333, 0.5, 0.4875], ["C", 0.5, 0.8333, 0.4875], ["C", 0.5, 0.3333, 0.4875], ["C", 0.6667, 0.6667, 0.4875], ["C", 0.8333, 0.0, 0.4875], ["C", 0.6667, 0.1667, 0.4875], ["C", 0.8333, 0.5, 0.4875], ["C", 0.0, 0.8333, 0.4875], ["C", 0.0, 0.3333, 0.4875], ["Si", 0.1667, 0.6667, 0.4451], ["Si", 0.3333, 0.0, 0.4451], ["Si", 0.1667, 0.1667, 0.4451], ["Si", 0.3333, 0.5, 0.4451], ["Si", 0.5, 0.8333, 0.4451], ["Si", 0.5, 0.3333, 0.4451], ["Si", 0.6667, 0.6667, 0.4451], ["Si", 0.8333, 0.0, 0.4451], ["Si", 0.6667, 0.1667, 0.4451], ["Si", 0.8333, 0.5, 0.4451], ["Si", 0.0, 0.8333, 0.4451], ["Si", 0.0, 0.3333, 0.4451], ["C", 1.0, 0.5, 0.4311], ["C", 0.1667, 0.8333, 0.4311], ["C", 0.0, 0.0, 0.4311], ["C", 0.1667, 0.3333, 0.4311], ["C", 0.3333, 0.6667, 0.4311], ["C", 0.3333, 0.1667, 0.4311], ["C", 0.5, 0.5, 0.4311], ["C", 0.6667, 0.8333, 0.4311], ["C", 0.5, 1.0, 0.4311], ["C", 0.6667, 0.3333, 0.4311], ["C", 0.8333, 0.6667, 0.4311], ["C", 0.8333, 0.1667, 0.4311], ["Si", 1.0, 0.5, 0.3887], ["Si", 0.1667, 0.8333, 0.3887], ["Si", 0.0, 0.0, 0.3887], ["Si", 0.1667, 0.3333, 0.3887], ["Si", 0.3333, 0.6667, 0.3887], ["Si", 0.3333, 0.1667, 0.3887], ["Si", 0.5, 0.5, 0.3887], ["Si", 0.6667, 0.8333, 0.3887], ["Si", 0.5, 1.0, 0.3887], ["Si", 0.6667, 0.3333, 0.3887], ["Si", 0.8333, 0.6667, 0.3887], ["Si", 0.8333, 0.1667, 0.3887], ["C", 0.1667, 0.6667, 0.3745], ["C", 0.3333, 0.0, 0.3745], ["C", 0.1667, 0.1667, 0.3745], ["C", 0.3333, 0.5, 0.3745], ["C", 0.5, 0.8333, 0.3745], ["C", 0.5, 0.3333, 0.3745], ["C", 0.6667, 0.6667, 0.3745], ["C", 0.8333, 0.0, 0.3745], ["C", 0.6667, 0.1667, 0.3745], ["C", 0.8333, 0.5, 0.3745], ["C", 0.0, 0.8333, 0.3745], ["C", 0.0, 0.3333, 0.3745], ["H", 0.1667, 0.6667, 0.3505], ["H", 0.3333, 0.0, 0.3505], ["H", 0.1667, 0.1667, 0.3505], ["H", 0.3333, 0.5, 0.3505], ["H", 0.5, 0.8333, 0.3505], ["H", 0.5, 0.3333, 0.3505], ["H", 0.6667, 0.6667, 0.3505], ["H", 0.8333, 0.0, 0.3505], ["H", 0.6667, 0.1667, 0.3505], ["H", 0.8333, 0.5, 0.3505], ["H", 0.0, 0.8333, 0.3505], ["H", 0.0, 0.3333, 0.3505], ["Si", 0.0029, 0.4937, 0.9997], ["Si", 0.1679, 0.8366, 0.0015], ["Si", 0.0008, 0.0039, 0.0013], ["Si", 0.1659, 0.3362, 0.0021], ["Si", 0.3344, 0.6658, 0.0002], ["Si", 0.328, 0.169, 0.9993], ["Si", 0.504, 0.5022, 0.9971], ["Si", 0.6708, 0.8306, 0.0002], ["Si", 0.494, 0.0001, 0.9998], ["Si", 0.6663, 0.333, 0.0003], ["Si", 0.8432, 0.6684, 0.9976], ["Si", 0.8276, 0.1613, 0.0004], ["C", 0.1672, 0.6659, 0.0136], ["C", 0.3325, 0.0039, 0.0145], ["C", 0.1664, 0.1689, 0.0158], ["C", 0.3362, 0.5013, 0.0137], ["C", 0.5025, 0.8343, 0.0135], ["C", 0.4993, 0.3333, 0.0128], ["C", 0.6724, 0.6656, 0.0128], ["C", 0.8324, 0.9985, 0.0143], ["C", 0.6636, 0.1655, 0.0138], ["C", 0.8364, 0.4998, 0.0132], ["C", 0.0, 0.8357, 0.0142], ["C", 0.9963, 0.3287, 0.0153], ["Si", 0.1665, 0.6659, 0.0562], ["Si", 0.3335, 0.0014, 0.0565], ["Si", 0.1668, 0.167, 0.0572], ["Si", 0.3343, 0.5002, 0.0562], ["Si", 0.5006, 0.8336, 0.0562], ["Si", 0.4994, 0.3332, 0.0557], ["Si", 0.6682, 0.6662, 0.0557], ["Si", 0.8331, 0.9996, 0.0566], ["Si", 0.6657, 0.1663, 0.0564], ["Si", 0.834, 0.5003, 0.056], ["Si", 0.9991, 0.8334, 0.0565], ["Si", 0.9988, 0.3323, 0.057], ["C", 0.1667, 0.5, 0.0705], ["C", 0.3333, 0.8333, 0.0705], ["C", 0.1667, 1.0, 0.0705], ["C", 0.3333, 0.3333, 0.0705], ["C", 0.5, 0.6667, 0.0705], ["C", 0.5, 0.1667, 0.0705], ["C", 0.6667, 0.5, 0.0705], ["C", 0.8333, 0.8333, 0.0705], ["C", 0.6667, 1.0, 0.0705], ["C", 0.8333, 0.3333, 0.0705], ["C", 0.0, 0.6667, 0.0705], ["C", 0.0, 0.1667, 0.0705], ["Si", 0.1667, 0.5, 0.1129], ["Si", 0.3333, 0.8333, 0.1129], ["Si", 0.1667, 1.0, 0.1129], ["Si", 0.3333, 0.3333, 0.1129], ["Si", 0.5, 0.6667, 0.1129], ["Si", 0.5, 0.1667, 0.1129], ["Si", 0.6667, 0.5, 0.1129], ["Si", 0.8333, 0.8333, 0.1129], ["Si", 0.6667, 1.0, 0.1129], ["Si", 0.8333, 0.3333, 0.1129], ["Si", 0.0, 0.6667, 0.1129], ["Si", 0.0, 0.1667, 0.1129], ["C", 0.1667, 0.6667, 0.1271], ["C", 0.3333, 0.0, 0.1271], ["C", 0.1667, 0.1667, 0.1271], ["C", 0.3333, 0.5, 0.1271], ["C", 0.5, 0.8333, 0.1271], ["C", 0.5, 0.3333, 0.1271], ["C", 0.6667, 0.6667, 0.1271], ["C", 0.8333, 0.0, 0.1271], ["C", 0.6667, 0.1667, 0.1271], ["C", 0.8333, 0.5, 0.1271], ["C", 0.0, 0.8333, 0.1271], ["C", 0.0, 0.3333, 0.1271], ["Si", 0.1667, 0.6667, 0.1694], ["Si", 0.3333, 0.0, 0.1694], ["Si", 0.1667, 0.1667, 0.1694], ["Si", 0.3333, 0.5, 0.1694], ["Si", 0.5, 0.8333, 0.1694], ["Si", 0.5, 0.3333, 0.1694], ["Si", 0.6667, 0.6667, 0.1694], ["Si", 0.8333, 0.0, 0.1694], ["Si", 0.6667, 0.1667, 0.1694], ["Si", 0.8333, 0.5, 0.1694], ["Si", 0.0, 0.8333, 0.1694], ["Si", 0.0, 0.3333, 0.1694], ["C", 1.0, 0.5, 0.1834], ["C", 0.1667, 0.8333, 0.1834], ["C", 0.0, 0.0, 0.1834], ["C", 0.1667, 0.3333, 0.1834], ["C", 0.3333, 0.6667, 0.1834], ["C", 0.3333, 0.1667, 0.1834], ["C", 0.5, 0.5, 0.1834], ["C", 0.6667, 0.8333, 0.1834], ["C", 0.5, 1.0, 0.1834], ["C", 0.6667, 0.3333, 0.1834], ["C", 0.8333, 0.6667, 0.1834], ["C", 0.8333, 0.1667, 0.1834], ["Si", 1.0, 0.5, 0.2258], ["Si", 0.1667, 0.8333, 0.2258], ["Si", 0.0, 0.0, 0.2258], ["Si", 0.1667, 0.3333, 0.2258], ["Si", 0.3333, 0.6667, 0.2258], ["Si", 0.3333, 0.1667, 0.2258], ["Si", 0.5, 0.5, 0.2258], ["Si", 0.6667, 0.8333, 0.2258], ["Si", 0.5, 1.0, 0.2258], ["Si", 0.6667, 0.3333, 0.2258], ["Si", 0.8333, 0.6667, 0.2258], ["Si", 0.8333, 0.1667, 0.2258], ["C", 0.1667, 0.6667, 0.24], ["C", 0.3333, 0.0, 0.24], ["C", 0.1667, 0.1667, 0.24], ["C", 0.3333, 0.5, 0.24], ["C", 0.5, 0.8333, 0.24], ["C", 0.5, 0.3333, 0.24], ["C", 0.6667, 0.6667, 0.24], ["C", 0.8333, 0.0, 0.24], ["C", 0.6667, 0.1667, 0.24], ["C", 0.8333, 0.5, 0.24], ["C", 0.0, 0.8333, 0.24], ["C", 0.0, 0.3333, 0.24], ["H", 0.1667, 0.6667, 0.264], ["H", 0.3333, 0.0, 0.264], ["H", 0.1667, 0.1667, 0.264], ["H", 0.3333, 0.5, 0.264], ["H", 0.5, 0.8333, 0.264], ["H", 0.5, 0.3333, 0.264], ["H", 0.6667, 0.6667, 0.264], ["H", 0.8333, 0.0, 0.264], ["H", 0.6667, 0.1667, 0.264], ["H", 0.8333, 0.5, 0.264], ["H", 0.0, 0.8333, 0.264], ["H", 0.0, 0.3333, 0.264], ["O", 0.2477, 0.6578, 0.8446], ["Ti", 0.1438, 0.8543, 0.771], ["O", 0.4293, 0.2838, 0.7469], ["N", 0.9871, 0.6613, 0.8536], ["N", 0.284, 0.1789, 0.9617], ["B", 0.8226, 0.1806, 0.935], ["N", 0.5256, 0.5178, 0.96], ["B", 0.495, 0.4539, 0.933], ["N", 0.4317, 0.7783, 0.7964], ["O", 0.5111, 0.8904, 0.8631], ["B", 0.4828, 0.2603, 0.7215], ["O", 0.2886, 0.0578, 0.7762], ["O", 0.9606, 0.268, 0.9252], ["N", 0.6748, 0.0795, 0.7191], ["B", 0.319, 0.5368, 0.7286], ["B", 0.3316, 0.6518, 0.7784], ["Ti", 0.4487, 0.4514, 0.8751], ["N", 0.1613, 0.8458, 0.9638], ["O", 0.7433, 0.8141, 0.8391], ["B", 0.5697, 0.8576, 0.7883], ["O", 0.3686, 0.3383, 0.9184], ["N", 0.7081, 0.9441, 0.7807], ["Ti", 0.0875, 0.3819, 0.7658], ["Ti", 0.9517, 0.4912, 0.8736], ["O", 0.6775, 0.3402, 0.9632], ["N", 0.1915, 0.345, 0.6533], ["B", 0.6446, 0.6858, 0.8509], ["Ti", 0.3656, 0.8666, 0.8356], ["B", 0.1419, 0.1758, 0.961], ["O", 0.649, 0.8023, 0.6504], ["Ti", 0.1564, 0.0403, 0.6787], ["O", 0.7982, 0.1355, 0.9642], ["Ti", 0.5043, 0.8358, 0.9483], ["O", 0.8094, 0.3583, 0.6952], ["B", 0.2067, 0.7962, 0.7088], ["O", 0.3042, 0.662, 0.6513], ["O", 0.1284, 0.534, 0.8891], ["N", 0.3001, 0.158, 0.6535], ["O", 0.8203, 0.9923, 0.6936], ["O", 0.6781, 0.335, 0.6501], ["O", 0.5964, 0.2081, 0.8781], ["N", 0.6354, 0.4067, 0.7936], ["O", 0.6926, 0.6373, 0.6995], ["O", 0.8279, 0.1289, 0.6516], ["O", 0.049, 0.989, 0.8604], ["O", 0.206, 0.8182, 0.8075], ["Ti", 0.4854, 0.1814, 0.7895], ["Ti", 0.2142, 0.1558, 0.7499], ["B", 0.9266, 0.2732, 0.8251], ["O", 0.3899, 0.6296, 0.752], ["Ti", 0.5678, 0.6807, 0.683], ["N", 0.5917, 0.5422, 0.8388], ["Ti", 0.6911, 0.7227, 0.9164], ["N", 0.4737, 0.0211, 0.6559], ["B", 0.5709, 0.0943, 0.736], ["O", 0.4812, 0.1243, 0.7185], ["O", 0.3489, 0.6724, 0.9633], ["O", 0.1837, 0.2711, 0.7726], ["O", 0.6164, 0.8639, 0.9106], ["O", 0.1735, 0.4432, 0.7292], ["O", 0.3927, 0.5285, 0.7038], ["N", 0.34, 0.0978, 0.9122], ["B", 0.7014, 0.2526, 0.8993], ["Ti", 0.787, 0.5659, 0.7677], ["O", 0.5781, 0.8264, 0.7068], ["N", 0.5468, 0.3363, 0.695], ["Ti", 0.8746, 0.9217, 0.7672], ["O", 0.9062, 0.1594, 0.8425], ["N", 0.9844, 0.0093, 0.6541], ["O", 0.9175, 0.2524, 0.7939], ["O", 0.708, 0.1481, 0.9163], ["B", 0.0343, 0.7645, 0.9467], ["O", 0.5955, 0.5101, 0.9092], ["Ti", 0.4043, 0.1231, 0.8695], ["O", 0.9219, 0.0934, 0.7474], ["Ti", 0.069, 0.6118, 0.818], ["O", 0.0192, 0.0408, 0.9647], ["N", 0.1368, 0.3108, 0.9634], ["O", 0.9663, 0.6543, 0.7847], ["Ti", 0.9117, 0.9889, 0.8384], ["N", 0.8048, 0.4059, 0.9038], ["O", 0.8995, 0.3536, 0.7456], ["B", 0.6899, 0.9649, 0.7057], ["O", 0.5728, 0.6719, 0.8772], ["N", 0.8522, 0.7846, 0.898], ["O", 0.1993, 0.7875, 0.7402], ["O", 0.2073, 0.1872, 0.7077], ["O", 0.9755, 0.9723, 0.8013], ["N", 0.1815, 0.5524, 0.7866], ["Ti", 0.8372, 0.474, 0.9437], ["N", 0.2514, 0.9325, 0.6947], ["B", 0.8787, 0.044, 0.6661], ["Ti", 0.3245, 0.3506, 0.6757], ["Ti", 0.7339, 0.5026, 0.6831], ["O", 0.0563, 0.9436, 0.7485], ["O", 0.1736, 0.6696, 0.694], ["O", 0.0413, 0.5352, 0.6511], ["Ti", 0.6114, 0.1918, 0.6813], ["O", 0.6687, 0.8289, 0.9629], ["O", 0.7624, 0.7143, 0.764], ["O", 0.2711, 0.9212, 0.864], ["B", 0.511, 0.8642, 0.8924], ["N", 0.8869, 0.6706, 0.9582], ["O", 0.202, 0.8521, 0.6469], ["O", 0.4948, 0.5027, 0.652], ["O", 0.0815, 0.7764, 0.9165], ["N", 0.5912, 0.1263, 0.7671], ["N", 0.9576, 0.4136, 0.8354], ["B", 0.3199, 0.9436, 0.6655], ["O", 0.8239, 0.6308, 0.6515], ["O", 0.3828, 0.2719, 0.8575], ["N", 0.9974, 0.456, 0.9611], ["O", 0.391, 0.8319, 0.9111], ["O", 0.4607, 0.0793, 0.8242], ["N", 0.4648, 0.9794, 0.9613], ["B", 0.6124, 0.4738, 0.8163], ["Ti", 0.0241, 0.8193, 0.8788], ["B", 0.1722, 0.6235, 0.665], ["O", 0.8269, 0.5228, 0.7288], ["B", 0.3349, 0.2023, 0.9308], ["O", 0.303, 0.4866, 0.8678], ["Ti", 0.7872, 0.1353, 0.762], ["B", 0.041, 0.3527, 0.9497], ["Ti", 0.3038, 0.9262, 0.9325], ["B", 0.8545, 0.4082, 0.7235], ["B", 0.2287, 0.5602, 0.8676]]}, "definitions": "The barrier for holes is the channel's valence edge less the insulator's, and that for electrons is the insulator's conduction edge less the channel's. By our own rule, the glass's valence edge passes over one filled level for every 20 anions, which in oxides usually puts it 0.2 to 0.7 eV under the highest, and with nitrogen can put it further. Its conduction edge passes over up to as many empty levels that are spread over fewer than ten atoms.", "run_times": ["r²SCAN and HSE06 on the channel's crystal (8 atoms): 8 s on 16 vCPUs (Intel Xeon).", "melt, quench and vibrations of the glass with PET-MAD, 6 runs (121 atoms): 1,497 to 3,290 s each on 4 vCPUs (AMD EPYC, Intel Xeon).", "r²SCAN relaxation of the glass in the DFT code, 6 runs (121 atoms): 333 to 640 s each on 16 vCPUs (AMD EPYC, Intel Xeon).", "levels of the glass in the DFT code, once with HSE06 and twice with dielectric-dependent PBE0, 6 runs (121 atoms): 340 to 1,457 s each on 16 vCPUs (AMD EPYC, Intel Xeon).", "melt and quench of the insulator on the channel with PET-MAD, 10 runs (294 atoms): 616 to 1,744 s each on 16 vCPUs (AMD EPYC, Intel Xeon).", "r²SCAN relaxation of the stack in the DFT code, 10 runs (390 atoms): 265 to 1,107 s each on 16 vCPUs (Intel Xeon)."]}